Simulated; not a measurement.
{"formula": "SrCaO2", "space_group": "P4/mmm", "property": "Seebeck coefficient against doping and temperature", "of": {"carriers": "holes"}, "method": {"name": "Boltzmann equation at a constant relaxation time, on r²SCAN's bands with spin–orbit coupling", "program": "The DFT code and BoltzTraP2 26.3.1", "known_error": "In our only tests with gaps over 1 eV in r²SCAN, on three oxides and TiCoSb, whose gaps reach 2.2 eV, it fell short of all 14 measured coefficients, typically by a third."}, "notes": ["BoltzTraP2 interpolated the bands from 330 k-points that symmetry leaves distinct, and misses further points near the edges by about 1 meV.", "Each mass is that of one parabolic band with as many holes and the same conductivity or Seebeck coefficient.", "The values without an axis are for grains of all orientations side by side.", "While one sign of carrier conducts, the coefficient depends on how the relaxation time changes with energy, and not on its length. The second set of values has scattering in proportion to the density of states, which in doped crystals missed measurements by more, nearly always falling short, and sometimes had the wrong sign.", "Doping only moves the Fermi level in the static crystal's bands, which is crude at 10²¹ per cm³. Phonon drag and polarons are left out, and whether the crystal can be so doped or so heated isn't calculated.", "The remaining notes are on the crystal's structure and ground state.", "The gap in r²SCAN is typically 20 to 30% too narrow, by our tests."], "caution": "Some of these results are doubtful; see the notes after them.", "structure": {"cell": {"a": 3.534, "c": 4.993}, "sites": [["Sr", "1a", 0, 0, 0], ["Ca", "1d", 0.5, 0.5, 0.5], ["O", "1b", 0, 0, 0.5], ["O", "1c", 0.5, 0.5, 0]], "relaxed_in": "r²SCAN", "starting_structure": "a calculated one from the Materials Project"}, "values": {"net_doping_per_cm3": [1e+18, 1e+19, 1e+20, 1e+21], "seebeck_coefficient_microvolt_per_K": {"300 K": [686, 489, 303, 155], "600 K": [829, 631, 434, 249], "900 K": [889, 691, 493, 299]}, "seebeck_coefficient_with_scattering_by_density_of_states_microvolt_per_K": {"300 K": [538, 342, 167, 67], "600 K": [701, 503, 310, 151], "900 K": [796, 598, 402, 222]}, "seebeck_coefficient_by_axis_microvolt_per_K": {"a": {"300 K": [678, 482, 296, 148], "600 K": [819, 621, 424, 240], "900 K": [880, 682, 484, 290]}, "c": {"300 K": [740, 543, 352, 188], "600 K": [874, 676, 479, 287], "900 K": [922, 724, 526, 329]}}, "conductivity_over_relaxation_time_1e18_per_ohm_m_s": {"300 K": [0.019, 0.19, 1.9, 17], "600 K": [0.017, 0.17, 1.7, 16], "900 K": [0.016, 0.16, 1.6, 15]}, "conductivity_over_relaxation_time_by_axis_1e18_per_ohm_m_s": {"a": {"300 K": [0.025, 0.25, 2.4, 22], "600 K": [0.021, 0.2, 2.0, 20], "900 K": [0.018, 0.18, 1.8, 18]}, "c": {"300 K": [0.0069, 0.07, 0.73, 8.5], "600 K": [0.0093, 0.093, 0.94, 9.9], "900 K": [0.01, 0.1, 1.0, 11]}}, "fermi_level_below_the_valence_band_top_eV": {"300 K": [-0.12, -0.06, 0.0, 0.09], "600 K": [-0.33, -0.21, -0.09, 0.04], "900 K": [-0.57, -0.39, -0.21, -0.02]}, "conductivity_mass_in_electron_masses": {"300 K": [1.5, 1.5, 1.5, 1.6], "600 K": [1.7, 1.7, 1.7, 1.7], "900 K": [1.8, 1.8, 1.8, 1.8]}, "seebeck_mass_in_electron_masses": {"300 K": [4.4, 4.5, 4.9, 6.4], "600 K": [6.7, 6.7, 6.8, 7.3], "900 K": [7.1, 7.2, 7.2, 7.3]}, "highest_power_factor_over_relaxation_time_1e10_W_per_m_K2_s": {"300 K": 42, "600 K": 100, "900 K": 140}, "doping_at_that_power_factor_per_cm3": {"300 K": 1e+21, "600 K": 1e+21, "900 K": 1e+21}, "seebeck_coefficient_at_that_power_factor_microvolt_per_K": {"300 K": 155, "600 K": 249, "900 K": 299}, "gap_of_these_bands_eV": 3.83}, "ground_state": {"method": "r²SCAN", "program": "dft", "energy_above_hull_meV_per_atom": 54, "magnetic_order": "none"}, "notes_on_the_results": {"notes": ["The bands have a gap of 3.83 eV, against a gap of 3.86 eV without spin–orbit coupling.", "Within 0.3 eV of their top, the valence bands have maxima at Γ (one valley), at Γ (one valley, 0.04 eV lower), at M (one valley, shared by 2 bands, 0.04 eV lower), at Γ (one valley, 0.12 eV lower) and further off at other points. Valleys with a barrier of under 15 meV between them count as one.", "The highest power factor is sought among the dopings of 10¹⁷ to 10²¹ per cm³ that give the coefficient the carriers' own sign, and leave the Fermi level within 0.5 eV of the gap. At 300, 600 and 900 K it is still rising at one of those limits.", "The remaining notes are on the crystal's structure and ground state.", "Another structure of this formula, one from Alexandria in space group R-3m, lies 26 meV per atom below the crystal."]}, "run_times": {"this_property": ["r²SCAN+SOC single point with band energies, 2 runs (4 atoms, 150 k-points): 17 s (bands at 103 k-points) and 21 s (bands at 72 k-points) on 4 vCPUs (Intel Xeon).", "r²SCAN+SOC single point with band energies (4 atoms, 150 k-points, bands at 179 k-points): 7 s on 16 vCPUs (AMD EPYC).", "BoltzTraP2, band interpolation and Boltzmann transport (4 atoms, 8 bands, 330 irreducible k-points): 8 s on 4 vCPUs (AMD EPYC).", "BoltzTraP2, band interpolation and search for valleys (4 atoms, 8 bands, 330 irreducible k-points): 4 s on 4 vCPUs (AMD EPYC).", "Together these used 5.2 vCPU-minutes."]}}